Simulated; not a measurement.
{"formula": "Co2V2O7", "space_group": "C2/m", "property": "infrared spectrum", "method": {"name": "r²SCAN+U (U = 2.3 eV on Co and 1 eV on V), from the harmonic vibrations at Γ and the Born charges, with those charges from Berry phases, and with the electronic permittivity in HSE06", "program": "dft", "known_error": "In our tests of r²SCAN on 200 measured infrared and Raman lines of 41 crystals, half of the frequencies were within 1.6% and nine in ten within 7%, soft ones worst, but no intensity was compared with a measurement; none of those tests was on a magnet."}, "notes": ["In our tests HSE06's electronic permittivity was 5% below the measured one in MnO, and 7 to 25% below PBEsol+U's in four oxides.", "By symmetry, the optical modes are 8Ag + 7Bg, seen in Raman spectra alone; and 6Au + 9Bu, seen in infrared spectra alone.", "Only a few kinds of bond are examined in naming a mode's motion, so it may also stretch others.", "The lines are at their harmonic, transverse frequencies. Stability away from Γ wasn't calculated. Intensities are areas, averaged over directions and for a mole of the formula as it's written. A relative one has the largest as 100, and is null where symmetry forbids the line. Brackets give the direction of the field that is absorbed. Only the main shares of the kinetic energy are given.", "The remaining notes are on the crystal's structure and ground state.", "In our tests on oxides, the gap in r²SCAN with a U missed measured ones by 0.5 eV on average, and was about as often too wide as too narrow.", "r²SCAN+U can choose the wrong magnetic order, or give one to a crystal that really has none."], "caution": "Some of these results are doubtful; see the notes after them.", "values": {"infrared_active_lines": 15, "strongest_line_cm-1": 756, "its_intensity_km_per_mol": 3522, "total_intensity_km_per_mol": 15698, "highest_polar_longitudinal_frequency_cm-1": 1025, "lines": [{"frequency_cm-1": 60, "symmetry": "Bu (⊥ b)", "relative_intensity": 27, "raman_active": false, "kinetic_energy": "O 61%, V 35%", "motion": "bends V₂O₇ groups"}, {"frequency_cm-1": 72, "symmetry": "Bg", "relative_intensity": null, "raman_active": true, "kinetic_energy": "O 45%, Co 34%, V 21%", "motion": "turns V₂O₇ groups"}, {"frequency_cm-1": 102, "symmetry": "Au (∥ b)", "relative_intensity": 4, "raman_active": false, "kinetic_energy": "O 82%", "motion": "bends V₂O₇ groups"}, {"frequency_cm-1": 121, "symmetry": "Bu (⊥ b)", "relative_intensity": 29, "raman_active": false, "kinetic_energy": "Co 59%, O 33%", "motion": "stretches Co–O"}, {"frequency_cm-1": 153, "symmetry": "Bg", "relative_intensity": null, "raman_active": true, "kinetic_energy": "Co 65%, O 31%"}, {"frequency_cm-1": 167, "symmetry": "Bg", "relative_intensity": null, "raman_active": true, "kinetic_energy": "Co 88%"}, {"frequency_cm-1": 183, "symmetry": "Ag", "relative_intensity": null, "raman_active": true, "kinetic_energy": "Co 63%, O 23%"}, {"frequency_cm-1": 186, "symmetry": "Bu (⊥ b)", "relative_intensity": 21, "raman_active": false, "kinetic_energy": "O 57%, Co 29%"}, {"frequency_cm-1": 189, "symmetry": "Au (∥ b)", "relative_intensity": 0, "raman_active": false, "kinetic_energy": "O 90%", "motion": "bends V₂O₇ groups"}, {"frequency_cm-1": 264, "symmetry": "Ag", "relative_intensity": null, "raman_active": true, "kinetic_energy": "O 85%", "motion": "bends V₂O₇ groups"}, {"frequency_cm-1": 282, "symmetry": "Bg", "relative_intensity": null, "raman_active": true, "kinetic_energy": "O 95%", "motion": "bends V₂O₇ groups"}, {"frequency_cm-1": 284, "symmetry": "Bu (⊥ b)", "relative_intensity": 13, "raman_active": false, "kinetic_energy": "O 72%, Co 25%", "motion": "bends V₂O₇ groups"}, {"frequency_cm-1": 287, "symmetry": "Ag", "relative_intensity": null, "raman_active": true, "kinetic_energy": "O 56%, V 25%, Co 19%"}, {"frequency_cm-1": 293, "symmetry": "Au (∥ b)", "relative_intensity": 6, "raman_active": false, "kinetic_energy": "O 42%, Co 37%, V 21%", "motion": "stretches Co–O"}, {"frequency_cm-1": 305, "symmetry": "Bu (⊥ b)", "relative_intensity": 12, "raman_active": false, "kinetic_energy": "O 67%, V 23%", "motion": "bends V₂O₇ groups"}, {"frequency_cm-1": 335, "symmetry": "Ag", "relative_intensity": null, "raman_active": true, "kinetic_energy": "O 67%, V 31%", "motion": "bends V₂O₇ groups"}, {"frequency_cm-1": 340, "symmetry": "Bg", "relative_intensity": null, "raman_active": true, "kinetic_energy": "O 52%, V 39%"}, {"frequency_cm-1": 362, "symmetry": "Au (∥ b)", "relative_intensity": 0, "raman_active": false, "kinetic_energy": "O 93%", "motion": "bends V₂O₇ groups"}, {"frequency_cm-1": 377, "symmetry": "Ag", "relative_intensity": null, "raman_active": true, "kinetic_energy": "O 61%, V 37%", "motion": "bends V₂O₇ groups"}, {"frequency_cm-1": 400, "symmetry": "Bu (⊥ b)", "relative_intensity": 6, "raman_active": false, "kinetic_energy": "O 92%", "motion": "bends V₂O₇ groups"}, {"frequency_cm-1": 406, "symmetry": "Bg", "relative_intensity": null, "raman_active": true, "kinetic_energy": "O 97%", "motion": "stretches Co–O"}, {"frequency_cm-1": 488, "symmetry": "Ag", "relative_intensity": null, "raman_active": true, "kinetic_energy": "V 57%, O 42%", "motion": "stretches V–O symmetrically"}, {"frequency_cm-1": 491, "symmetry": "Au (∥ b)", "relative_intensity": 2, "raman_active": false, "kinetic_energy": "O 95%", "motion": "bends V₂O₇ groups"}, {"frequency_cm-1": 613, "symmetry": "Bu (⊥ b)", "relative_intensity": 93, "raman_active": false, "kinetic_energy": "O 90%", "motion": "stretches V–O"}, {"frequency_cm-1": 753, "symmetry": "Bu (⊥ b)", "relative_intensity": 98, "raman_active": false, "kinetic_energy": "O 61%, V 38%", "motion": "stretches V–O antisymmetrically"}, {"frequency_cm-1": 756, "symmetry": "Au (∥ b)", "relative_intensity": 100, "raman_active": false, "kinetic_energy": "O 64%, V 36%", "motion": "stretches V–O antisymmetrically"}, {"frequency_cm-1": 769, "symmetry": "Ag", "relative_intensity": null, "raman_active": true, "kinetic_energy": "O 74%, V 26%", "motion": "stretches V–O antisymmetrically"}, {"frequency_cm-1": 851, "symmetry": "Bg", "relative_intensity": null, "raman_active": true, "kinetic_energy": "O 69%, V 30%", "motion": "stretches V–O antisymmetrically"}, {"frequency_cm-1": 857, "symmetry": "Ag", "relative_intensity": null, "raman_active": true, "kinetic_energy": "O 91%", "motion": "stretches V–O"}, {"frequency_cm-1": 909, "symmetry": "Bu (⊥ b)", "relative_intensity": 33, "raman_active": false, "kinetic_energy": "O 99%", "motion": "stretches V–O"}]}, "structure": {"cell": {"a": 6.384, "b": 8.53, "c": 4.963, "beta": 102.07}, "sites": [["Co", "4g", 0, 0.3134, 0], ["V", "4i", 0.2464, 0, 0.401], ["O", "2c", 0, 0, 0.5], ["O", "4i", 0.4194, 0, 0.7252], ["O", "8j", 0.2336, 0.1684, 0.2136]], "relaxed_in": "r²SCAN+U (U = 2.3 eV on Co and 1 eV on V)", "starting_structure": "a calculated one from the Open Quantum Materials Database"}, "ground_state": {"method": "r²SCAN+U", "program": "dft", "energy_above_hull_meV_per_atom": 31, "magnetic_order": "antiferromagnetic"}, "notes_on_the_results": {"notes": ["The second strongest line, at 753 cm⁻¹, is 98% as strong as the strongest, so a small error could make them change places.", "The Born charges, as means over directions and each element's atoms, are 2.75 for Co, 5.37 for V and −2.32 for O. A line's dipole needn't follow from the mean Born charges, since their principal values run from 4.50 to 6.91 for V and from −8.07 to −0.57 for O.", "The remaining notes are on the crystal's structure and ground state.", "The crystal lies 31 meV per atom above another structure of this formula, a measured one (COD 9007600) in space group P2_1/c."]}, "run_times": {"this_property": ["r²SCAN+U finite-difference Γ-point phonons with their ground state (22 atoms, 75 k-points, spin-polarised): 15 min on 16 vCPUs (Intel Xeon).", "r²SCAN+U single point with Berry-phase polarisation, 21 runs (22 atoms, 108 k-points, spin-polarised): 25 to 99 s each on 16 vCPUs (Intel Xeon), summing to 24 min.", "HSE06 single point (22 atoms, 18 k-points, spin-polarised): 4.3 min on 16 vCPUs (Intel Xeon).", "HSE06 DFPT permittivity and Born charges with their ground state (22 atoms, 18 k-points, further k-points of its own for the field's response, spin-polarised): 4.5 min on 32 vCPUs (Intel Xeon).", "Together these used 14 vCPU-hours."]}}